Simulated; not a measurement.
{"formula": "TiRh2Cd", "space_group": "P4/mmm", "property": "relaxed structure and formation energy", "method": {"name": "r²SCAN", "program": "dft", "known_error": "On alloys and other crystals with few anions or none in our tests, it missed measured formation enthalpies by 0.05 eV per atom and volumes by 1.5% on average. Its competing phases and elements may have used any of our builds. Put on one zero, their energies agreed within 0.13 meV per atom in nine of ten, but about one magnetic run in fifty ended in another state."}, "notes": ["A learned potential took the relaxation's first steps, and DFT finished it. No distortion of lower symmetry was looked for, except any that an order of spins or orbitals brings, so the crystal may be unstable against one.", "The hull is built from a list of measured and predicted phases of these elements, in the same method. Most of those were relaxed by a learned potential and then loosely by DFT, which in a few left the potential's cell as it was.", "In our tests the cohesive energies of 22 transition metals missed by 0.4 eV per atom on average, and a compound carries its elements' errors in proportion.", "The states at the Fermi level are averaged over about 0.1 eV.", "The formation energy is relative to ω-Ti (lower in r²SCAN than its usual form), fcc Rh and hcp Cd."], "structure": {"cell": {"a": 3.112, "c": 6.384}, "sites": [["Ti", "1a", 0, 0, 0], ["Rh", "2h", 0.5, 0.5, 0.223], ["Cd", "1b", 0, 0, 0.5]], "relaxed_in": "r²SCAN", "before_relaxation": {"source": "a calculated one from the Open Quantum Materials Database", "space_group": "P4/mmm", "cell": {"a": 3.127, "c": 6.46}, "sites": [["Ti", "1a", 0, 0, 0], ["Rh", "2h", 0.5, 0.5, 0.2211], ["Cd", "1b", 0, 0, 0.5]]}}, "values": {"formation_energy_eV_per_atom": -0.672, "energy_above_hull_meV_per_atom": 0, "cohesive_energy_eV_per_atom": 4.83, "band_gap_eV": 0.0, "states_at_fermi_level_per_eV_per_atom": 0.17, "unenhanced_sommerfeld_coefficient_mJ_per_K2_per_mol_of_atoms": 0.41, "density_g_per_cm3": 9.83, "volume_Å3_per_atom": 15.45, "magnetic_order": "none", "dimensions_of_bonding": 3, "is_polar": false, "nearest_neighbours_Å": {"Ti–Rh": 2.62, "Rh–Cd": 2.82}, "neighbours": {"Ti": "8 Rh at 2.62 Å, 4 Ti at 3.11 Å and 2 Cd at 3.19 Å", "Rh": "4 Ti at 2.62 Å, 4 Cd at 2.82 Å and 5 Rh (1 at 2.85 and 4 at 3.11 Å)", "Cd": "8 Rh at 2.82 Å, 4 Cd at 3.11 Å and 2 Ti at 3.19 Å"}, "lowest_mixture_of_other_formulas": [{"formula": "TiRh2Cd2", "space_group": "I4/mmm", "share_of_atoms": 0.625, "formation_energy_eV_per_atom": -0.537, "structure_is_by_analogy": true}, {"formula": "TiRh2", "space_group": "Pnma", "share_of_atoms": 0.375, "formation_energy_eV_per_atom": -0.785, "structure_is_from": "OQMD"}], "energy_above_that_mixture_meV_per_atom": -42}, "notes_on_the_results": {"notes": ["Learned potentials relaxed some other structures of this formula and put them higher, and DFT didn't calculate them. The nearest is in space group Fm-3m, and is estimated to lie about 80 meV per atom higher.", "The relaxed crystal is itself among the listed phases, one from OQMD.", "No lower state came from starting with parallel spins.", "It has no gap, as the valence and conduction bands overlap, by at least 0.41 eV."]}, "run_times": {"relaxation_and_ground_state": ["The learned potential PET-MAD, first guess at the structure, which DFT may not use (4 atoms): 11 s on 4 vCPUs (AMD EPYC).", "r²SCAN single point, 4 runs (4 atoms): from 4 s (512 k-points, light settings) to 9 s (512 k-points, spin-polarised, light settings) on 4 vCPUs (Intel Xeon), summing to 26 s.", "r²SCAN relaxation (4 atoms, 576 k-points, 5 steps): 14 s on 4 vCPUs (Intel Xeon).", "r²SCAN relaxation (4 atoms, 3,388 k-points, 5 steps): 11 s on 16 vCPUs (Intel Xeon).", "r²SCAN single point with band energies, 3 runs (4 atoms, 726 k-points): from 6 s (bands at 26 k-points) to 11 s (bands at 306 k-points) on 4 vCPUs (Intel Xeon), summing to 23 s.", "r²SCAN single point with band energies (4 atoms, 726 k-points, bands at 955 k-points): 15 s on 16 vCPUs (Intel Xeon).", "Together these used 12 vCPU-minutes."]}}